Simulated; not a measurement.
{"formula": "Sn4Te3Se", "space_group": "Cmmm", "property": "surface energy and work function", "of": {"face": "(0 0 1)", "termination": "half a plane of Sn2Te2, with Sn2TeSe at 2.21 Å beneath it as cut"}, "method": {"name": "r²SCAN+rVV10 on a slab", "program": "dft", "known_error": "In our r²SCAN tests, work functions were 0.2 eV too low on average and up to 0.7 (37 faces of 16 crystals), and five elements' mean surface energies within 21% of measurement; compounds' are untested."}, "notes": ["The surface stress is rough: in our test on one face of a metal, it went from 0.8 to 1.9 N/m with the mesh and the thickness.", "The cut leaves half of one plane on each side, and a face that ends in a whole plane can have very different values.", "The cut breaks 14.5 Sn–Te (3.12 to 3.19 Å) and 3.6 Sn–Se (3.06 Å) bonds per nm², for the two new faces together.", "The slab is bare and stoichiometric. A learned potential (PET-OMat) chose its cut and starting positions, from which r²SCAN+rVV10 relaxed it, with its middle held. A reconstruction may have been missed, and no other thickness was tried.", "The values leave out spin–orbit coupling."], "caution": "Some of these results are doubtful; see the notes after them.", "values": {"surface_energy_J_per_m2": 0.44, "work_function_eV": null, "tensile_surface_stress_averaged_over_directions_N_per_m": 0.2, "outer_atoms_move_out_from_slab_middle_A": {"Sn": -0.43, "Te": 0.02}}, "structure": {"cell": {"a": 8.828, "b": 12.493, "c": 4.419}, "sites": [["Sn", "4g", 0.239, 0, 0], ["Sn", "4j", 0, 0.2441, 0.5], ["Te", "2c", 0.5, 0, 0.5], ["Te", "4e", 0.25, 0.25, 0], ["Se", "2d", 0, 0, 0.5]], "relaxed_in": "r²SCAN+rVV10", "starting_structure": "a calculated one from the Alexandria database", "slab": {"atoms": 24, "thickness_A": 13.3, "surface_cell": {"a": 7.65, "b": 7.65, "gamma": 109.5}}}, "ground_state": {"method": "r²SCAN+rVV10", "program": "dft", "energy_above_hull_meV_per_atom": 23, "magnetic_order": "none"}, "notes_on_the_results": {"notes": ["The crystal has next to no gap, but the slab has one of 0.66 eV, and its Fermi level is taken at the middle of that. So its levels are unreliable, and aren't given as values.", "Another cut of this face gives 0.43 J/m², as the mean of its two sides.", "The remaining notes are on the crystal's structure and ground state.", "The ground state's bands, in r²SCAN+rVV10, touch or overlap only slightly, and that functional can close a real gap."]}, "run_times": {"this_property": ["The learned potential PET-OMat, first guess at the structure, which DFT may not use (8 atoms): 7 s on 4 vCPUs (Intel Xeon).", "The learned potential PET-OMat, screening and relaxations of candidate slabs, 3 runs (at most 112 atoms): from 37 s (1 face) to 3.2 min (13 faces) on 16 vCPUs, summing to 4.5 min.", "r²SCAN+rVV10 relaxation in a fixed cell, 6 runs (cell with vacuum): from 36 s (16 atoms, 45 k-points, 4 steps) to 1.9 min (32 atoms, 25 k-points, 5 steps) on 16 vCPUs (Intel Xeon), summing to 6.1 min.", "r²SCAN+rVV10 single point, 10 runs: from 14 s (8 atoms, 960 k-points) to 85 s (16 atoms, 104 k-points, cell with vacuum) on 16 vCPUs, summing to 7.3 min.", "r²SCAN+rVV10 single point with band energies, 5 runs (cell with vacuum): from 29 s to 2.1 min (both of those: 24 atoms, 64 k-points, bands at 13 k-points) on 16 vCPUs, summing to 5.2 min.", "Together these used 6.2 vCPU-hours.", "These runs were for 6 cuts of its faces together."]}}